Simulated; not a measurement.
{"formula": "SrCaInSn", "space_group": "F-43m", "property": "optical response and colour of a metal", "method": {"name": "r²SCAN", "program": "dft", "known_error": "In our tests on 21 metals, its reflectance near 633 nm missed the measured one by 4 percentage points in the median, but by 19 to 28 in copper, TiN and AuAl₂, and in an earlier test by 38 in VN."}, "notes": ["The spectrum is that of independent particles, without local fields or spin–orbit coupling. The free electrons' damping isn't calculated, but taken as 0.1 eV. The transitions between bands are smeared by 0.1 eV, and their lifetimes, which would smooth peaks and dips, are left out.", "A reflectance is a flat surface's at normal incidence, and the colour is that of its mirror reflection in daylight. They and ε are means over polarisations. The film is free-standing and has that mean ε, and the sunlight is AM1.5G. The sphere is far smaller than the wavelength, and a value for a range is a mean over photon energy. The dip is the lowest clear local minimum from 390 to 750 nm, and its place is only rough.", "The lowest plasmon is taken as the first energy at which ε₁ rises through zero with an ε₂ under 2, or under 5 if that zero is sharp. The strongest peak of energy loss can lie far higher. Over 8 eV ε₁ often grazes zero, so the plasmon can be many eV wide, and another zero could have counted. Its energy hasn't been tested against measurement."], "values": {"unscreened_plasma_energy_of_free_electrons_eV": 5.75, "lowest_plasmon_eV": 11.12, "interband_onset_eV": null, "reflectance_percent": {"450 nm": 49, "550 nm": 57, "633 nm": 64, "650 nm": 66}, "permittivity_at_633_nm": {"ε1": -8.3, "ε2": 9.5}, "dip_in_reflectance": {"wavelength_nm": 480, "reflectance_percent": 44}, "interband_ε2": {"0.5 eV": 30, "0.75 eV": 21, "1 eV": 17, "1.25 eV": 17, "1.5 eV": 14, "2 eV": 8.8, "3 eV": 7.6, "5 eV": 4.8}, "plasmonic_quality_−ε1/ε2_at_633_nm": 0.87, "colour_CIELAB": {"L*": 80, "a*": 4, "b*": 9, "C*": 10}, "sunlight_absorbed_by_an_opaque_piece_percent": 33, "daylight_through_a_10_nm_film_percent": 43, "absorption_of_a_small_sphere_in_water_um2_per_um3": {"400 to 700 nm": 29, "700 to 1350 nm": 5.9}, "mean_interband_ε2_from_800_to_2500_nm": 19}, "structure": {"cell": {"a": 7.9}, "sites": [["Sr", "4a", 0, 0, 0], ["Ca", "4b", 0.5, 0.5, 0.5], ["In", "4c", 0.25, 0.25, 0.25], ["Sn", "4d", 0.75, 0.75, 0.75]], "relaxed_in": "r²SCAN", "starting_structure": "a calculated one from the Alexandria database"}, "ground_state": {"method": "r²SCAN", "program": "dft", "energy_above_hull_meV_per_atom": 126, "magnetic_order": "none"}, "notes_on_the_results": {"notes": ["With the transitions between bands, the lowest plasmon lies at 11.12 eV, where the mean ε₁ rises through zero and ε₂, with the free electrons' part, is 0.38.", "Up to 8 eV, the mean ε₂ of the transitions between bands has local peaks of 10 at 2.8 eV and 5.7 at 5.3 eV. It is already over 1 at 0.3 eV, the lowest energy that is looked at, so no onset is given. A clear window, in which it stays under 1 just above the plasmon, is looked for only where the plasmon lies under 5 eV.", "Between 0.5 and 5 eV, a small sphere of it in water absorbs with its most prominent peak at 4.17 eV, where its cross-section for each volume is 104 μm² per μm³ and ε is −2.5 + 4.0i. The sphere's plasmon needs ε₁ near −3.5 and a small ε₂."]}, "run_times": {"this_property": ["r²SCAN single point with independent-particle optics (4 atoms, 8×8×8 k-mesh, 70 bands, k·p interpolation between the k-points): 29 s on 4 vCPUs (Intel Xeon)."]}}